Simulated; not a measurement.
{"formula": "C12H6O4S2", "space_group": "P2_1/c", "property": "refractive index and optical absorption", "method": {"name": "r²SCAN+rVV10 by independent particles, moved to HSE06's gap, without excitons, local fields, phonons or spin–orbit coupling", "program": "dft", "known_error": "In our tests on three crystals of molecules or rare-gas atoms the refractive index was 6 to 9% too high, partly because their relaxed cells are denser than the measured ones."}, "notes": ["Local fields, which are strong in a molecule or a molecular ion, would lower the index most along its bonds, and can halve the birefringence, though they hardly changed a carbonate's.", "The onsets rest on HSE06's gap, which is too narrow in such crystals, and leave out excitons, which lower a real edge and so take back much of that error, or reverse it. In our two tests, that gap lay 0.3 and 0.4 eV above the measured edge of absorption.", "The remaining notes are on the crystal's structure and ground state.", "In a crystal of molecules, the gap in r²SCAN+rVV10 was typically 35 to 45% narrower than by G₀W₀ in our tests."], "values": {"refractive_index_at_long_wavelengths": 1.97, "electronic_permittivity": 3.88, "refractive_index_at_589_nm": 2.09, "refractive_index_at_589_nm_by_polarisation": {"at 46° from a": 2.0, "along b": 2.06, "at 25° from c": 2.19}, "birefringence_at_long_wavelengths": 0.181, "birefringence_at_589_nm": 0.184, "abbe_number": 8.9, "onset_of_direct_absorption_at_1_per_μm_eV": 3.14, "onset_above_band_gap_eV": 0.1, "onset_of_direct_absorption_at_10_per_μm_eV": 3.21, "direct_absorption_at_589_nm_per_μm": 0, "efficiency_of_an_ideal_solar_cell_0.5_μm_thick_by_direct_absorption_percent": 3.0}, "structure": {"cell": {"a": 6.951, "b": 4.792, "c": 16.267, "beta": 110.62}, "sites": [["C", "4e", 0.0083, 0.087, 0.0369], ["C", "4e", 0.0399, 0.67, 0.835], ["C", "4e", 0.1266, 0.0765, 0.6476], ["C", "4e", 0.1547, 0.2137, 0.5757], ["C", "4e", 0.4125, 0.6887, 0.1626], ["C", "4e", 0.4394, 0.5579, 0.0954], ["H", "4e", 0.097, 0.6012, 0.7847], ["H", "4e", 0.4371, 0.1079, 0.4276], ["H", "4e", 0.5127, 0.646, 0.6982], ["O", "4e", 0.2555, 0.6313, 0.1939], ["O", "4e", 0.3127, 0.1514, 0.5472], ["S", "4e", 0.1652, 0.5731, 0.4076]], "relaxed_in": "r²SCAN+rVV10", "starting_structure": "a measured one from the Crystallography Open Database"}, "ground_state": {"method": "r²SCAN+rVV10", "program": "dft", "energy_above_hull_meV_per_atom": 411, "magnetic_order": "none"}, "notes_on_the_results": {"notes": ["Every transition is moved up by 0.77 eV, which makes the least direct gap 3.14 eV, as in HSE06. The band gap in HSE06 is 3.04 eV, and without phonons nothing is absorbed between the two.", "The transition across r²SCAN+rVV10's least direct gap, at Γ, is weak: its Kane energy 2|p|²/m is 0.29 eV, as a mean over polarisations. The first transition at that point whose mean Kane energy is 1 eV or more lies 0.34 eV higher. But absorption is strong just above that gap, so the transition across the least direct gap doesn't describe the edge.", "Some polarisation reaches 1 per μm at 3.14 eV, and at 3.29 eV all of them do, a spread of 0.14 eV. The first polarisation lies along b and the last at 21° from c, 90° apart.", "Up to 10 eV, the mean ε₂, smoothed by 0.1 eV, has peaks of 4.5 at 3.6 eV, 2.6 at 5.2 eV, 3.2 at 7.2 eV and 3.0 at 9.6 eV.", "Sunlight (AM1.5G) offers 1.6 mA/cm² above the band gap of 3.04 eV, of which a film 500 nm thick on a mirror, with no reflection at its front, absorbs 1.2 by direct transitions. With only the radiative loss of a perfect absorber with that gap, a film's efficiency would be 3.0%.", "The remaining notes are on the crystal's structure and ground state.", "Its volume ends 6% smaller than in the measured structure from which it began. The calculation leaves out thermal and zero-point expansion."]}, "run_times": {"this_property": ["HSE06 single point with band energies (48 atoms, 30 k-points, bands at 8 k-points): 25 s on 32 vCPUs (AMD EPYC).", "r²SCAN+rVV10 single point with independent-particle optics (48 atoms, 32 k-points, 210 bands, k·p interpolation between the k-points): 41 s on 16 vCPUs (AMD EPYC).", "r²SCAN+rVV10 single point with independent-particle optics (48 atoms, 32 k-points, 1 k-point for the optics, 63 empty bands): 25 s on 16 vCPUs (AMD EPYC).", "Together these used 31 vCPU-minutes."]}}